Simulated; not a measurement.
{"formula": "Pd3P2Se6S2", "space_group": "P-3m1", "property": "electric field gradients and quadrupole couplings", "method": {"name": "r²SCAN+rVV10", "program": "dft", "known_error": "In our tests on 74 crystals, 83 quadrupole couplings of various elements lay typically 10% from the measured ones, and within 25% four times in five, though small ones can be far off."}, "notes": ["The gradients are for atoms at rest. Vzz is the tensor's principal value of largest size. A coupling is the size of eQVzz/h, for the isotope's tabulated quadrupole moment Q (Stone, IAEA, INDC(NDS)-0833, 2021).", "The remaining notes are on the crystal's structure and ground state.", "The gap in r²SCAN+rVV10 is typically 20 to 30% too narrow, by our tests."], "structure": {"cell": {"a": 7.149, "c": 7.353}, "sites": [["Pd", "3e", 0.5, 0, 0], ["P", "2d", "1/3", "2/3", 0.35], ["Se", "6i", 0.175, 0.825, 0.1923], ["S", "2d", "1/3", "2/3", 0.6109]], "relaxed_in": "r²SCAN+rVV10", "starting_structure": "a calculated one, made by putting other elements into a structure from the Materials Project or the Crystallography Open Database and relaxing it with the learned potential PET-OMat"}, "values": {"sites": {"Pd": {"Vzz_1e21_V_per_m2": null}, "P": {"Vzz_1e21_V_per_m2": -4.8, "asymmetry": 0.0}, "Se": {"Vzz_1e21_V_per_m2": 25.0, "asymmetry": 0.2}, "S": {"Vzz_1e21_V_per_m2": 14.8, "asymmetry": 0.0, "Vzz_axis": "along c (towards a neighbouring P)", "isotope": "33S", "quadrupole_coupling_size_MHz": 24.8, "highest_NQR_line_MHz": 12.4}}}, "ground_state": {"method": "r²SCAN+rVV10", "program": "dft", "energy_above_hull_meV_per_atom": 13, "magnetic_order": "none"}, "notes_on_the_results": {"notes": ["In 10²¹ V/m², Vzz comes out as −8.99 (asymmetry 0.16) at Pd. That isn't given as a value, since it's what is left of large parts that cancel, on which our codes have disagreed.", "By Löwdin's projections, S's p orbital along the axis of Vzz holds 1.18 electrons, and the two across it 1.67 each on average. These counts move charge from anions to cations, so they compare only between sites with like neighbours, and to about 0.03 electron. In our tests such counts followed large changes of a gradient, but not always those of about 10%."]}, "run_times": {"this_property": ["r²SCAN+rVV10 single point with electric field gradients (13 atoms, 135 k-points): 19 s on 4 vCPUs (AMD EPYC).", "r²SCAN+rVV10 single point (13 atoms, 135 k-points): 27 s on 4 vCPUs (AMD EPYC).", "Together these used 3.1 vCPU-minutes."]}}